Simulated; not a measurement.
{"material": "amorphous Ga₁O₁.₂₉N₀.₁₄ on monolayer MoTe₂", "family": "amorphous insulators on monolayer channels", "design": {"channel": "MoTe2", "host": "Ga", "guest": null, "share": 0.5, "nitrogen": 0.1}, "what": "one periodic stack of amorphous Ga₁O₁.₂₉N₀.₁₄ and monolayer MoTe₂, with two interfaces", "formula": "Ga70Mo12H8N10O94Te24", "method": "A stack is periodic, with one perfect trigonal prismatic sheet of 12 formula units between the two faces of a film of the insulator. The film was melted and quenched alone by the learned potential PET-MAD, with every mass set to 25 u, and four hydrogens on each face, which extra anions balance (two H₂O in an oxide). Restraints kept it within 21 Å, the anions apart, and each hydrogen on an anion near its face. That potential, with D3's dispersion, laid the sheet on the film and set the stack's height. Then r²SCAN+rVV10 relaxed its atoms for up to about eight steps at Γ, and r²SCAN at one other k-point lined up the sheet and the film's middle by the potentials at their atoms. The insulator's edges are medians over 6 cells of the glass alone, which PET-MAD quenched and r²SCAN relaxed. They are from PBE0 with 1/ε∞ of exact exchange, in one snapshot of PET-MAD's zero-point and 300 K vibrations. The sheet is cut from the 2H crystal, as r²SCAN+rVV10 relaxes that. Its edges are the free sheet's in HSE06, each moved as spin–orbit coupling moves r²SCAN's. The code is our DFT code, but for the crystal, the spin–orbit shifts and the glass's ε∞, which are VASP's.", "check_against_measurements": {"summary": "This method failed its check, against 20 barriers for holes by photoemission on MoS₂ and WS₂ of one or more layers. A change of insulator was 1.31 eV off (root mean square), where 0.5 was allowed and predicting no change gives 1.28. The values were 1.0 eV off, and the worst, one each of TiO₂ and ZnO, 2.5 eV. Three changes of channel on silica were 0.95 eV off, against 0.57. Six conduction edges by internal photoemission were from 0.4 eV too low to 1.4 eV too high. These figures are from before hydrogen was tethered to the anions in the melt. The channel's gap, which the barrier for electrons subtracts, is unchecked, as are the density, the permittivity and the bonds.", "properties": {}}, "caveats": ["The barriers rest on the dipoles of the film's faces, which the potential and the assumed amount of hydrogen set, and the standard errors leave that out. The potential feels no long-range field, and nothing keeps a film unpolarised. So a stack's barriers are for the film's middle, between faces whose own can differ by 2 eV. An insulator that is grown on a sheet may meet it quite differently, and its screening of the sheet's gap isn't included.", "A stack has a gap if r²SCAN gives it over 0.3 eV at its one k-point. The others are averaged in, and the mean is unsound if they are the majority.", "By our own rule, a cell is partly crystallised if its cations' strongest Bragg peak is over half a perfect crystal's. Glassy ones have 0.15 to 0.4 of it, and some lie between.", "The hybrid's gaps of these glasses can miss those of real films by about 2 eV either way. Silica's is 9.9 eV against a measured 8.9 (Afanas'ev and Stesmans, 2000).", "The quick quench leaves defects in some films, such as molecules of water, or silicon with under four anions."], "this_stack": {"electron_barrier_ev": -0.141, "hole_barrier_ev": 3.054, "r2scan_gap_at_one_k_point_ev": 1.324}, "mean_of_all_stacks": {"electron_barrier_ev": -0.488, "hole_barrier_ev": 3.404, "percent_with_a_gap": 93.75}, "partly_crystallised": false, "strongest_bragg_peak_of_the_cations": 0.142, "closest_pair_across_without_hydrogen": {"atoms": "Te–Ga", "angstrom": 2.84}, "hydrogens_on_no_anion": 0, "oxygens_with_two_or_more_hydrogens": 0, "quench_ps": 13.8, "structure_from_learned_potential": {"lattice_angstrom": [[12.271, 0.0, 0.0], [-6.135, 10.627, 0.0], [0.0, 0.0, 27.023]], "sites_fractional": [["Mo", 0.1647, 0.6616, 0.0623], ["Te", 0.83, 0.3263, 0.9965], ["Te", 0.8314, 0.3274, 0.1296], ["Mo", 0.3314, 0.9941, 0.0619], ["Te", 0.997, 0.6594, 0.9958], ["Te", 0.998, 0.6608, 0.1286], ["Mo", 0.1635, 0.1614, 0.0623], ["Te", 0.8315, 0.8283, 0.9952], ["Te", 0.8302, 0.8266, 0.1288], ["Mo", 0.3322, 0.4952, 0.0624], ["Te", 0.9971, 0.1607, 0.996], ["Te", 0.997, 0.1592, 0.1301], ["Mo", 0.4975, 0.8271, 0.0627], ["Te", 0.1618, 0.4914, 0.9973], ["Te", 0.1642, 0.4946, 0.1288], ["Mo", 0.4974, 0.3275, 0.0617], ["Te", 0.1642, 0.9942, 0.9957], ["Te", 0.1632, 0.9942, 0.1278], ["Mo", 0.6639, 0.6625, 0.0612], ["Te", 0.3308, 0.3274, 0.9955], ["Te", 0.3308, 0.3277, 0.1288], ["Mo", 0.8316, 0.9941, 0.0626], ["Te", 0.4963, 0.6614, 0.9951], ["Te", 0.4991, 0.6616, 0.1291], ["Mo", 0.6648, 0.1611, 0.063], ["Te", 0.3316, 0.8271, 0.9958], ["Te", 0.3314, 0.8281, 0.1291], ["Mo", 0.8316, 0.4936, 0.0623], ["Te", 0.4994, 0.1615, 0.9959], ["Te", 0.4973, 0.1617, 0.1283], ["Mo", 0.9966, 0.8266, 0.0618], ["Te", 0.6649, 0.4943, 0.9953], ["Te", 0.6644, 0.496, 0.1265], ["Mo", 0.9961, 0.3252, 0.0633], ["Te", 0.6642, 0.9941, 0.9962], ["Te", 0.6649, 0.9936, 0.1295], ["Ga", 0.7615, 0.5678, 0.2311], ["O", 0.777, 0.5308, 0.3146], ["O", 0.4995, 0.4598, 0.6742], ["O", 0.3184, 0.8917, 0.4135], ["O", 0.3032, 0.028, 0.6457], ["O", 0.8571, 0.703, 0.3918], ["Ga", 0.6696, 0.9191, 0.7221], ["O", 0.611, 0.6767, 0.4162], ["Ga", 0.0562, 0.3275, 0.5072], ["O", 0.2052, 0.4021, 0.8395], ["Ga", 0.2526, 0.6266, 0.509], ["Ga", 0.7708, 0.7928, 0.3884], ["O", 0.8312, 0.2908, 0.6698], ["O", 0.2198, 0.4649, 0.5248], ["O", 0.7597, 0.6419, 0.4872], ["Ga", 0.2378, 0.4249, 0.6135], ["O", 0.0667, 0.3802, 0.4416], ["Ga", 0.9372, 0.6137, 0.6819], ["N", 0.7912, 0.6163, 0.6722], ["O", 0.8396, 0.7946, 0.5902], ["O", 0.8043, 0.8833, 0.7026], ["Ga", 0.2278, 0.7822, 0.7044], ["Ga", 0.5003, 0.2106, 0.7386], ["Ga", 0.6506, 0.4571, 0.6675], ["O", 0.0281, 0.3596, 0.7597], ["N", 0.3396, 0.5758, 0.6508], ["O", 0.963, 0.4034, 0.5381], ["O", 0.3879, 0.4682, 0.5796], ["O", 0.3186, 0.8224, 0.6461], ["O", 0.6231, 0.7344, 0.6358], ["O", 0.0807, 0.776, 0.6877], ["O", 0.8201, 0.0682, 0.7496], ["O", 0.0386, 0.9748, 0.5141], ["O", 0.9226, 0.5257, 0.7403], ["O", 0.1454, 0.6369, 0.4686], ["Ga", 0.0254, 0.9413, 0.4447], ["O", 0.7742, 0.2215, 0.5822], ["Ga", 0.107, 0.4614, 0.8694], ["O", 0.1773, 0.0445, 0.4166], ["Ga", 0.4338, 0.8247, 0.7749], ["O", 0.9825, 0.9605, 0.2339], ["Ga", 0.4514, 0.6623, 0.4198], ["Ga", 0.8098, 0.1059, 0.5577], ["O", 0.0861, 0.0329, 0.6142], ["O", 0.5609, 0.1409, 0.6949], ["O", 0.0955, 0.1533, 0.7774], ["O", 0.6271, 0.5387, 0.5836], ["Ga", 0.8212, 0.0517, 0.4466], ["Ga", 0.6423, 0.1086, 0.7974], ["Ga", 0.0646, 0.5248, 0.7624], ["Ga", 0.3954, 0.5183, 0.5154], ["Ga", 0.1295, 0.9337, 0.6521], ["Ga", 0.2597, 0.6532, 0.3425], ["O", 0.6272, 0.3392, 0.6191], ["Ga", 0.8938, 0.645, 0.4496], ["O", 0.3287, 0.4971, 0.4039], ["Ga", 0.0435, 0.8604, 0.247], ["O", 0.1105, 0.3347, 0.2345], ["Ga", 0.2222, 0.7221, 0.8597], ["O", 0.7757, 0.432, 0.8365], ["O", 0.8892, 0.5776, 0.5493], ["O", 0.2138, 0.9089, 0.2413], ["O", 0.2723, 0.2886, 0.3612], ["Ga", 0.5764, 0.284, 0.4483], ["O", 0.8392, 0.0733, 0.2883], ["Ga", 0.328, 0.7004, 0.6146], ["O", 0.0782, 0.8106, 0.5878], ["O", 0.8662, 0.9271, 0.4326], ["O", 0.5432, 0.1388, 0.4166], ["Ga", 0.8839, 0.2313, 0.7229], ["O", 0.3576, 0.8555, 0.8306], ["Ga", 0.0457, 0.6468, 0.5821], ["Ga", 0.6112, 0.8715, 0.6134], ["Ga", 0.8913, 0.7099, 0.3224], ["N", 0.425, 0.6814, 0.4876], ["O", 0.9053, 0.0652, 0.5972], ["O", 0.251, 0.5143, 0.3102], ["O", 0.9093, 0.1554, 0.5013], ["Ga", 0.0282, 0.5012, 0.4263], ["O", 0.695, 0.1533, 0.8652], ["O", 0.2358, 0.2867, 0.6453], ["O", 0.92, 0.6928, 0.2486], ["Ga", 0.6092, 0.5438, 0.4527], ["Ga", 0.3446, 0.0521, 0.4138], ["Ga", 0.4863, 0.8527, 0.312], ["Ga", 0.615, 0.4405, 0.3419], ["Ga", 0.6591, 0.2057, 0.6339], ["O", 0.6578, 0.3459, 0.5094], ["O", 0.9986, 0.185, 0.6904], ["Ga", 0.1661, 0.7678, 0.4279], ["O", 0.2969, 0.4259, 0.7406], ["Ga", 0.7774, 0.7562, 0.6589], ["N", 0.7958, 0.1373, 0.3973], ["Ga", 0.1917, 0.0789, 0.7606], ["Ga", 0.9517, 0.0383, 0.7265], ["Ga", 0.5481, 0.8466, 0.5102], ["Ga", 0.2408, 0.8983, 0.3119], ["O", 0.2585, 0.6065, 0.8916], ["O", 0.5227, 0.5167, 0.3217], ["Ga", 0.3553, 0.562, 0.8472], ["O", 0.6164, 0.2947, 0.319], ["O", 0.7783, 0.2594, 0.7754], ["Ga", 0.1277, 0.8841, 0.5252], ["O", 0.3551, 0.6484, 0.7927], ["Ga", 0.7698, 0.4125, 0.7699], ["O", 0.6901, 0.9362, 0.5515], ["Ga", 0.8806, 0.1832, 0.3387], ["Ga", 0.9519, 0.9555, 0.5709], ["Ga", 0.1524, 0.3219, 0.778], ["O", 0.1976, 0.6254, 0.7226], ["O", 0.4009, 0.2, 0.4503], ["O", 0.0662, 0.3211, 0.5999], ["Ga", 0.331, 0.2653, 0.491], ["Ga", 0.6239, 0.0544, 0.4002], ["O", 0.3803, 0.0593, 0.8959], ["O", 0.9913, 0.5336, 0.6344], ["O", 0.1828, 0.2619, 0.472], ["O", 0.1189, 0.6271, 0.3763], ["Ga", 0.3582, 0.4556, 0.3401], ["Ga", 0.3704, 0.0777, 0.58], ["O", 0.3499, 0.2119, 0.7342], ["O", 0.067, 0.8243, 0.3173], ["Ga", 0.6361, 0.7032, 0.2817], ["N", 0.7897, 0.7994, 0.318], ["Ga", 0.1956, 0.1122, 0.3516], ["Ga", 0.0848, 0.3802, 0.2949], ["O", 0.0573, 0.2919, 0.3532], ["Ga", 0.9104, 0.9769, 0.2914], ["O", 0.9557, 0.3386, 0.8874], ["O", 0.4935, 0.5688, 0.8709], ["Ga", 0.4974, 0.5713, 0.6273], ["Ga", 0.4915, 0.1262, 0.3128], ["Ga", 0.1716, 0.3278, 0.4089], ["O", 0.7504, 0.4163, 0.2252], ["O", 0.5489, 0.0126, 0.3361], ["O", 0.5048, 0.1346, 0.7976], ["N", 0.4772, 0.4363, 0.4934], ["O", 0.6483, 0.6183, 0.2294], ["N", 0.3266, 0.0649, 0.3396], ["Ga", 0.3439, 0.3375, 0.6977], ["O", 0.6325, 0.3779, 0.7321], ["O", 0.4245, 0.7396, 0.3685], ["O", 0.2948, 0.9775, 0.5267], ["O", 0.6237, 0.9737, 0.6636], ["O", 0.6307, 0.9492, 0.4556], ["N", 0.9006, 0.3296, 0.2943], ["Ga", 0.5541, 0.3748, 0.5575], ["Ga", 0.3581, 0.0113, 0.8318], ["O", 0.5404, 0.7744, 0.2725], ["N", 0.0488, 0.7985, 0.4621], ["Ga", 0.7816, 0.644, 0.5565], ["Ga", 0.35, 0.6013, 0.7226], ["Ga", 0.782, 0.3851, 0.2879], ["O", 0.1515, 0.7927, 0.8975], ["O", 0.4669, 0.7937, 0.5748], ["O", 0.3692, 0.9092, 0.7333], ["N", 0.8747, 0.4836, 0.4429], ["O", 0.393, 0.2325, 0.5544], ["O", 0.2007, 0.6595, 0.5682], ["Ga", 0.8222, 0.3228, 0.8552], ["Ga", 0.442, 0.987, 0.6653], ["Ga", 0.9316, 0.3608, 0.6104], ["O", 0.09, 0.577, 0.827], ["O", 0.5123, 0.0712, 0.6022], ["Ga", 0.8395, 0.4296, 0.509], ["O", 0.6158, 0.4275, 0.4094], ["O", 0.3096, 0.795, 0.3025], ["O", 0.215, 0.9843, 0.8033], ["O", 0.0324, 0.0413, 0.339], ["O", 0.5017, 0.7638, 0.7232], ["O", 0.4656, 0.0808, 0.2473], ["O", 0.0757, 0.9912, 0.711], ["Ga", 0.0622, 0.1715, 0.6318], ["O", 0.6, 0.9495, 0.7834], ["H", 0.881, 0.281, 0.2614], ["H", 0.285, 0.9835, 0.2271], ["H", 0.1984, 0.3845, 0.2264], ["H", 0.5347, 0.1384, 0.2268], ["H", 0.7234, 0.1035, 0.8828], ["H", 0.3104, 0.9897, 0.9124], ["H", 0.4775, 0.4871, 0.8814], ["H", 0.105, 0.8191, 0.8767]]}, "structure_after_r2scan": {"lattice_angstrom": [[12.271, 0.0, 0.0], [-6.135, 10.627, 0.0], [0.0, 0.0, 27.023]], "sites_fractional": [["Mo", 0.1701, 0.69, 0.0586], ["Te", 0.8305, 0.3393, 0.9908], ["Te", 0.8378, 0.3393, 0.1295], ["Mo", 0.3519, 0.0084, 0.0595], ["Te", 0.0012, 0.6729, 0.9903], ["Te", 0.0061, 0.6748, 0.1286], ["Mo", 0.1691, 0.1908, 0.06], ["Te", 0.8361, 0.8412, 0.9898], ["Te", 0.8355, 0.842, 0.1296], ["Mo", 0.3532, 0.5083, 0.0595], ["Te", 0.0035, 0.173, 0.9897], ["Te", 0.0017, 0.1739, 0.1297], ["Mo", 0.4873, 0.8253, 0.0595], ["Te", 0.1677, 0.5043, 0.9995], ["Te", 0.169, 0.507, 0.1193], ["Mo", 0.488, 0.3267, 0.0612], ["Te", 0.1682, 0.0074, 0.9994], ["Te", 0.1686, 0.0077, 0.1199], ["Mo", 0.6696, 0.6929, 0.0596], ["Te", 0.3377, 0.3408, 0.9907], ["Te", 0.3353, 0.3424, 0.1299], ["Mo", 0.853, 0.0078, 0.0596], ["Te", 0.5028, 0.6753, 0.9897], ["Te", 0.5025, 0.6753, 0.1296], ["Mo", 0.6686, 0.1898, 0.0605], ["Te", 0.3378, 0.8423, 0.9899], ["Te", 0.3364, 0.8405, 0.1287], ["Mo", 0.853, 0.5072, 0.06], ["Te", 0.5033, 0.1768, 0.991], ["Te", 0.5025, 0.1742, 0.1296], ["Mo", 0.9855, 0.8242, 0.0597], ["Te", 0.6691, 0.5085, 0.9996], ["Te", 0.6757, 0.5141, 0.1188], ["Mo", 0.985, 0.3222, 0.0588], ["Te", 0.6701, 0.0083, 0.9994], ["Te", 0.6697, 0.007, 0.1208], ["Ga", 0.7467, 0.563, 0.2198], ["O", 0.7787, 0.5235, 0.3208], ["O", 0.5026, 0.4573, 0.6749], ["O", 0.3196, 0.8919, 0.4182], ["O", 0.2998, 0.0261, 0.6449], ["O", 0.8542, 0.7031, 0.3921], ["Ga", 0.6766, 0.9227, 0.7225], ["O", 0.6081, 0.6758, 0.4177], ["Ga", 0.0563, 0.3254, 0.5061], ["O", 0.2104, 0.4007, 0.8386], ["Ga", 0.252, 0.6264, 0.5101], ["Ga", 0.7664, 0.7902, 0.3883], ["O", 0.832, 0.2859, 0.6687], ["O", 0.2179, 0.4636, 0.5226], ["O", 0.7571, 0.6382, 0.4886], ["Ga", 0.2382, 0.4245, 0.6177], ["O", 0.0639, 0.3786, 0.4408], ["Ga", 0.9371, 0.6079, 0.684], ["N", 0.7926, 0.6114, 0.6708], ["O", 0.8407, 0.792, 0.5908], ["O", 0.8078, 0.88, 0.7028], ["Ga", 0.2266, 0.7784, 0.7065], ["Ga", 0.5072, 0.2099, 0.7416], ["Ga", 0.6526, 0.4513, 0.671], ["O", 0.0301, 0.3556, 0.7588], ["N", 0.344, 0.5769, 0.6525], ["O", 0.963, 0.4004, 0.5385], ["O", 0.3834, 0.4671, 0.5805], ["O", 0.3167, 0.82, 0.6477], ["O", 0.6247, 0.7306, 0.6358], ["O", 0.0798, 0.771, 0.6878], ["O", 0.8269, 0.065, 0.7513], ["O", 0.034, 0.97, 0.5136], ["O", 0.924, 0.5227, 0.7433], ["O", 0.1432, 0.6364, 0.4705], ["Ga", 0.0217, 0.9377, 0.4439], ["O", 0.7715, 0.2177, 0.5814], ["Ga", 0.1183, 0.4618, 0.872], ["O", 0.1762, 0.0436, 0.4182], ["Ga", 0.4411, 0.829, 0.7747], ["O", 0.98, 0.9598, 0.236], ["Ga", 0.448, 0.66, 0.4209], ["Ga", 0.809, 0.1033, 0.5573], ["O", 0.0862, 0.0301, 0.6133], ["O", 0.5565, 0.1377, 0.6943], ["O", 0.1014, 0.1516, 0.7761], ["O", 0.624, 0.5351, 0.5831], ["Ga", 0.8201, 0.0508, 0.4465], ["Ga", 0.6514, 0.1115, 0.8015], ["Ga", 0.066, 0.52, 0.7645], ["Ga", 0.3921, 0.516, 0.5162], ["Ga", 0.1264, 0.9279, 0.6512], ["Ga", 0.257, 0.6518, 0.343], ["O", 0.6284, 0.3358, 0.6209], ["Ga", 0.8893, 0.6428, 0.4492], ["O", 0.3259, 0.495, 0.4042], ["Ga", 0.0301, 0.8492, 0.2453], ["O", 0.1074, 0.3377, 0.2339], ["Ga", 0.2334, 0.721, 0.86], ["O", 0.7804, 0.4205, 0.8413], ["O", 0.8884, 0.5739, 0.5508], ["O", 0.2014, 0.9005, 0.2392], ["O", 0.2675, 0.2853, 0.3614], ["Ga", 0.575, 0.2827, 0.4491], ["O", 0.8347, 0.0687, 0.291], ["Ga", 0.3312, 0.701, 0.6161], ["O", 0.0786, 0.8074, 0.5878], ["O", 0.8623, 0.9248, 0.4327], ["O", 0.5409, 0.1378, 0.4173], ["Ga", 0.8837, 0.2262, 0.7226], ["O", 0.3675, 0.8573, 0.8317], ["Ga", 0.0456, 0.6432, 0.5834], ["Ga", 0.6164, 0.871, 0.6147], ["Ga", 0.881, 0.7009, 0.3211], ["N", 0.424, 0.6805, 0.489], ["O", 0.9091, 0.0673, 0.5958], ["O", 0.2474, 0.5121, 0.3114], ["O", 0.9089, 0.1549, 0.5008], ["Ga", 0.0272, 0.5014, 0.4273], ["O", 0.7049, 0.1563, 0.8686], ["O", 0.237, 0.2846, 0.6473], ["O", 0.8995, 0.6852, 0.2463], ["Ga", 0.6067, 0.5422, 0.4534], ["Ga", 0.3425, 0.0503, 0.4144], ["Ga", 0.4812, 0.8515, 0.3132], ["Ga", 0.613, 0.4365, 0.3429], ["Ga", 0.6591, 0.1991, 0.6346], ["O", 0.6571, 0.3431, 0.5104], ["O", 0.9971, 0.1791, 0.6897], ["Ga", 0.1654, 0.7668, 0.4287], ["O", 0.2994, 0.4251, 0.7406], ["Ga", 0.7786, 0.7524, 0.6596], ["N", 0.7928, 0.1392, 0.3986], ["Ga", 0.1968, 0.0773, 0.7588], ["Ga", 0.9552, 0.0351, 0.7267], ["Ga", 0.5476, 0.8456, 0.5115], ["Ga", 0.2324, 0.8945, 0.3091], ["O", 0.2739, 0.6072, 0.8906], ["O", 0.5202, 0.5129, 0.3237], ["Ga", 0.3637, 0.5585, 0.8452], ["O", 0.6095, 0.2903, 0.3186], ["O", 0.7728, 0.2489, 0.7688], ["Ga", 0.1239, 0.8807, 0.5245], ["O", 0.3658, 0.6511, 0.7921], ["Ga", 0.7756, 0.4021, 0.7746], ["O", 0.6925, 0.9325, 0.5516], ["Ga", 0.8757, 0.1836, 0.3393], ["Ga", 0.9502, 0.9533, 0.5707], ["Ga", 0.1546, 0.3194, 0.7779], ["O", 0.1983, 0.6224, 0.7243], ["O", 0.3995, 0.2003, 0.4501], ["O", 0.0692, 0.3221, 0.6018], ["Ga", 0.3299, 0.2654, 0.4907], ["Ga", 0.62, 0.0519, 0.4016], ["O", 0.3672, 0.0611, 0.8943], ["O", 0.9908, 0.5295, 0.6354], ["O", 0.1794, 0.2596, 0.4721], ["O", 0.1177, 0.6272, 0.3777], ["Ga", 0.3553, 0.4528, 0.3404], ["Ga", 0.3691, 0.0757, 0.5792], ["O", 0.3563, 0.2114, 0.7346], ["O", 0.0574, 0.8121, 0.3145], ["Ga", 0.6297, 0.6983, 0.2818], ["N", 0.7833, 0.7938, 0.3181], ["Ga", 0.1917, 0.1086, 0.3529], ["Ga", 0.0806, 0.3784, 0.2949], ["O", 0.0531, 0.2889, 0.3528], ["Ga", 0.9064, 0.9724, 0.2934], ["O", 0.9704, 0.3409, 0.8928], ["O", 0.5039, 0.5592, 0.8616], ["Ga", 0.4997, 0.5674, 0.6272], ["Ga", 0.4864, 0.122, 0.3133], ["Ga", 0.169, 0.3266, 0.4086], ["O", 0.7399, 0.4131, 0.2251], ["O", 0.5455, 0.0105, 0.3379], ["O", 0.5098, 0.1329, 0.8001], ["N", 0.4734, 0.4351, 0.4934], ["O", 0.6321, 0.6102, 0.2293], ["N", 0.32, 0.0585, 0.34], ["Ga", 0.3479, 0.3362, 0.699], ["O", 0.6392, 0.3769, 0.7358], ["O", 0.4195, 0.7396, 0.3707], ["O", 0.2913, 0.9758, 0.5263], ["O", 0.644, 0.9828, 0.6627], ["O", 0.629, 0.9502, 0.4571], ["N", 0.8954, 0.3277, 0.2939], ["Ga", 0.5559, 0.3698, 0.5596], ["Ga", 0.3579, 0.0074, 0.8315], ["O", 0.5325, 0.7684, 0.2753], ["N", 0.0455, 0.7955, 0.4618], ["Ga", 0.781, 0.6402, 0.5577], ["Ga", 0.3548, 0.6031, 0.7234], ["Ga", 0.7784, 0.3871, 0.2871], ["O", 0.1567, 0.7912, 0.894], ["O", 0.4703, 0.7957, 0.5768], ["O", 0.3687, 0.9078, 0.734], ["N", 0.8739, 0.4832, 0.4444], ["O", 0.3934, 0.2313, 0.5547], ["O", 0.201, 0.6551, 0.5703], ["Ga", 0.8239, 0.3297, 0.8785], ["Ga", 0.4314, 0.9879, 0.6657], ["Ga", 0.9317, 0.3572, 0.6104], ["O", 0.098, 0.5743, 0.8288], ["O", 0.5092, 0.0669, 0.6025], ["Ga", 0.8391, 0.4273, 0.5099], ["O", 0.6149, 0.4262, 0.4108], ["O", 0.305, 0.7935, 0.3036], ["O", 0.2194, 0.9771, 0.7983], ["O", 0.0264, 0.0307, 0.3426], ["O", 0.5064, 0.7704, 0.7215], ["O", 0.4579, 0.0656, 0.2493], ["O", 0.0783, 0.9887, 0.7098], ["Ga", 0.0641, 0.1693, 0.6318], ["O", 0.6061, 0.9534, 0.7837], ["H", 0.8771, 0.2807, 0.2606], ["H", 0.2664, 0.9739, 0.2223], ["H", 0.1896, 0.4009, 0.2226], ["H", 0.529, 0.1115, 0.2277], ["H", 0.7069, 0.0956, 0.8909], ["H", 0.2856, 0.0023, 0.908], ["H", 0.4895, 0.4853, 0.8794], ["H", 0.0759, 0.7671, 0.8796]]}, "definitions": "The barrier for holes is the channel's valence edge less the insulator's, and that for electrons is the insulator's conduction edge less the channel's. By our own rule, the glass's valence edge passes over one filled level for every 20 anions, which in oxides usually puts it 0.2 to 0.7 eV under the highest, and with nitrogen can put it further. Its conduction edge passes over up to as many empty levels that are spread over fewer than ten atoms.", "run_times": ["r²SCAN and HSE06 on the channel in our DFT code, 2 runs (3 to 12 atoms): 17 to 235 s each on 16 vCPUs (AMD EPYC, Intel Xeon).", "melt, quench and vibrations of the glass with PET-MAD, 6 runs (124 atoms): 2,705 to 3,780 s each on 4 vCPUs (AMD EPYC).", "r²SCAN relaxation of the glass in our DFT code, 6 runs (124 atoms): 162 to 2,187 s each on 16 vCPUs (AMD EPYC, Intel Xeon).", "levels of the glass in our DFT code, once with HSE06 and twice with dielectric-dependent PBE0, 6 runs (124 atoms): 413 to 1,172 s each on 16 vCPUs (AMD EPYC, Intel Xeon).", "melt and quench of the film with PET-MAD, 16 runs (182 atoms): 3,112 to 6,368 s each on 4 vCPUs (AMD EPYC).", "relaxation of the sheet on the film with PET-MAD and D3, 16 runs (218 atoms): 325 to 1,156 s each on 4 vCPUs (AMD EPYC, Intel Xeon).", "r²SCAN+rVV10 relaxation of the stack in our DFT code, 16 runs (218 atoms): 138 to 274 s each on 16 vCPUs (AMD EPYC, Intel Xeon)."]}